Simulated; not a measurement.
{"formula": "Ba2PuPoO6", "space_group": "P-1", "property": "magnetic ground state among collinear orders", "method": {"name": "r²SCAN+U (U = 1 eV on Pu)", "program": "dft", "known_error": "Our tests don't give its error for the magnetic order of a compound of Np or Pu, and it can choose the wrong order, or give one to a crystal that really has none."}, "notes": ["The moments are spins alone, and a site's is that within a sphere whose radius is about 0.4 of its atom's shortest bond.", "The values with spin–orbit coupling rest on a further run, with no atom moved and the spins started along c. All the others leave it out. A small change in an actinide's spin doesn't show that the coupling matters little.", "Nearly all the compounds of Po from which the hull is built are copies of like elements' compounds, so a missing competing phase is likelier than usual.", "The moments on plutonium are the spins alone, without the orbital moment, which opposes the spin and is usually as large or larger. The real moments on plutonium, and their order, may be quite different, or they may vanish.", "With spin–orbit coupling a gap in r²SCAN+U is usually too narrow, so it needn't be nearer the real one than the gap without."], "caution": "Some of these results are doubtful; see the notes after them.", "structure": {"cell": {"a": 6.181, "b": 6.183, "c": 6.21, "alpha": 60.33, "beta": 60.24, "gamma": 60.64}, "sites": [["Ba", "2i", 0.2413, 0.258, 0.2549], ["Pu", "1a", 0, 0, 0], ["Po", "1h", 0.5, 0.5, 0.5], ["O", "2i", 0.2006, 0.7159, 0.298], ["O", "2i", 0.2098, 0.6996, 0.8026], ["O", "2i", 0.3279, 0.1709, 0.7409]], "relaxed_in": "r²SCAN+U (U = 1 eV on Pu)", "starting_structure": "a calculated one, made by putting other elements into a structure from the Materials Project or the Crystallography Open Database, with its cell estimated from like compounds, by learned potentials and a fit to DFT's volumes"}, "values": {"magnetic_order": "ferromagnetic", "kind_of_order_is_decided_in_this_method": false, "net_moment_μB_per_formula_unit": 4.0, "magnetisation_T": 0.28, "site_moments_μB": {"Pu": 3.57}, "with_spin_orbit": {"sizes_of_spin_moments_μB": {"Pu": 3.38}, "net_spin_moment_μB_per_formula_unit": 3.83}, "without_it_on_the_same_k_points": {"sizes_of_spin_moments_μB": {"Pu": 3.57}, "net_spin_moment_μB_per_formula_unit": 4.0}, "list_of_orders": [{"order": "spins opposed in half of the Pu–Pu pairs at 6.18 Å and 3/4 at 6.22 Å", "energy_meV_per_magnetic_atom": -0.4}, {"order": "spins opposed in none of the Pu–Pu pairs at 6.18 Å and 3/4 at 6.22 Å", "energy_meV_per_magnetic_atom": -0.4}, {"order": "spins opposed in all of the Pu–Pu pairs at 6.18 Å and half at 6.22 Å", "energy_meV_per_magnetic_atom": -0.1}, {"order": "parallel spins", "energy_meV_per_magnetic_atom": 0}]}, "ground_state": {"method": "r²SCAN+U", "program": "dft", "energy_above_hull_meV_per_atom": 0}, "notes_on_the_results": {"notes": ["By their coarse meshes of k-points, the list's energies can be several meV off.", "The crystal's relaxation began in space group R-3 with 10 atoms in the primitive cell, and didn't keep that symmetry.", "The magnetic order is undecided, since the lowest states are too close to rank with confidence. One of them has opposed spins and no net moment, and the values are for another.", "No state is clearly lower than this one, of those found from eight collinear starts. The list's distances and energies, per Pu, are from rougher runs with fewer k-points, on the structure relaxed from parallel spins. With the full k-points, and relaxed only where that promised a gain, the best other state lies 0.1 meV per Pu lower. That is so slight that parallel spins are shown by convention. The gap depends on the order: in r²SCAN+U and on the same k-points, another state, with opposed spins and no net moment, has a gap that is 0.14 eV wider. In the rougher runs, an opposed order at +0.6 meV per Pu has a gap in r²SCAN+U that is 0.31 eV wider than parallel spins'. The list leaves out further states, from +0.6 up.", "The electrons with a U may settle in several states, and this is the lowest that a search found in this cell. The orbitals with a U have less symmetry than the starting structure, and the atoms were free to follow. An order of f orbitals can distort a crystal far more here than it really does."]}}